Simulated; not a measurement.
{"formula": "ZnS", "space_group": "P6_3mc", "property": "surface energy and band edges", "of": {"face": "(1 1 -2 0)", "termination": "ZnS, with ZnS at 1.90 Å beneath it as cut"}, "method": {"name": "r²SCAN on a slab, with HSE06 for the band edges that are marked so", "program": "dft", "known_error": "In our tests on ten faces, ionisation energies were on average 0.4 eV off in HSE06 and 0.8 in r²SCAN, and up to 1.1 and 1.7 too low (MgO), and seven faces' affinities 0.3 and 0.4 eV off on average, and up to 0.9 and 1.2; the surface energy is untested."}, "notes": ["The cut breaks 9.7 Zn–S (2.33 Å) bonds per nm², for the two new faces together.", "The slab is bare and stoichiometric. A learned potential (PET-OMat) chose its cut and starting positions, from which r²SCAN relaxed it, with its middle held. A reconstruction may have been missed.", "The remaining notes are on the crystal's structure and ground state.", "The gap in r²SCAN is typically 20 to 30% too narrow, by our tests."], "values": {"surface_energy_J_per_m2": 0.52, "ionisation_energy_eV": 6.32, "electron_affinity_eV": 3.58, "ionisation_energy_hse06_eV": 6.77, "electron_affinity_hse06_eV": 3.36, "gap_at_face_eV": 2.74, "tensile_surface_stress_averaged_over_directions_N_per_m": 0.1, "outer_atoms_move_out_from_slab_middle_A": {"Zn": -0.44, "S": 0.12}}, "measured": ["Measured on ZnS (cubic, F-43m): electron affinity 3.9 eV (298 K).", "Measured on ZnS (phase not stated): electron affinity 3.9 eV (300 K).", "Measured on ZnS (zincblende, F-43m): electron affinity 3.9 eV.", "Measured on ZnS (phase not stated): ionisation energy 7.6 eV.", "Measured on ZnS (phase not stated): ionisation energy 7.5 eV (photothreshold).", "Measured on ZnS (phase not stated): ionisation energy 7.5 eV."], "structure": {"cell": {"a": 3.809, "c": 12.466}, "sites": [["Zn", "2a", 0, 0, 0], ["Zn", "2b", "1/3", "2/3", 0.2499], ["S", "2a", 0, 0, 0.1871], ["S", "2b", "1/3", "2/3", 0.4375]], "relaxed_in": "r²SCAN", "starting_structure": "a measured one from the Crystallography Open Database", "slab": {"atoms": 72, "thickness_A": 17.1, "surface_cell": {"a": 6.6, "b": 12.47, "gamma": 90.0}}}, "ground_state": {"method": "r²SCAN", "program": "dft", "energy_above_hull_meV_per_atom": 0, "magnetic_order": "none"}, "run_times": {"this_property": ["The learned potential PET-OMat, first guess at the structure, which DFT may not use (8 atoms): 11 s on 4 vCPUs (AMD EPYC).", "The learned potential PET-OMat, screening and relaxations of candidate slabs, 3 runs (at most 128 atoms): from 53 s (1 face) to 7.0 min (14 faces) on 16 vCPUs (AMD EPYC), summing to 9.1 min.", "r²SCAN relaxation in a fixed cell, 10 runs (cell with vacuum): from 20 s (48 atoms, 6 k-points, 3 steps) to 97 s (112 atoms, 4 k-points, 6 steps) on 16 vCPUs (AMD EPYC), summing to 7.8 min.", "r²SCAN single point, 10 runs (cell with vacuum): from 17 s (72 atoms, 2 k-points) to 62 s (112 atoms, 4 k-points) on 16 vCPUs (AMD EPYC), summing to 5.7 min.", "r²SCAN single point, 8 runs: from 11 s (8 atoms, 96 k-points) to 61 s (32 atoms, 12 k-points, cell with vacuum) on 4 vCPUs (AMD EPYC), summing to 3.7 min.", "r²SCAN single point with band energies, 5 runs (cell with vacuum): from 69 s (48 atoms, 12 k-points, bands at 21 k-points) to 3.5 min (112 atoms, 4 k-points, bands at 12 k-points) on 16 vCPUs (AMD EPYC), summing to 11 min.", "r²SCAN single point with band energies (8 atoms, 72 k-points, bands at 1 k-point): 7 s on 4 vCPUs (AMD EPYC).", "HSE06 single point (8 atoms, 72 k-points): 18 s on 16 vCPUs (Intel Xeon).", "HSE06 single point, 3 runs (cell with vacuum): from 3.9 min to 4.8 min (both of those: 32 atoms, 4 k-points) on 16 vCPUs (AMD EPYC), summing to 14 min.", "HSE06 single point, 2 runs (72 atoms, 2 k-points, cell with vacuum): 24 to 28 min each on 32 vCPUs (AMD EPYC).", "Together these used 41 vCPU-hours.", "These runs were for 5 cuts of its faces together."]}}